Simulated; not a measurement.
{"formula": "SnAs4Se7", "space_group": "P-3m1", "property": "band gap under pressure", "method": {"name": "r²SCAN+rVV10, from cells of slightly less and more volume with the shape and atoms relaxed, at 0 K", "program": "dft", "known_error": "In our tests of r²SCAN on nine mostly stiff crystals without moments, the gap's dE/d ln V was on average 1.0 eV from the measured one and its dE/dP 7 meV per GPa, though a soft crystal's error per GPa can be many times that."}, "notes": ["Its molecules, chains or layers are only weakly bound to one another, so the modulus, and any slope per GPa, is rough.", "The slopes leave out spin–orbit coupling, which can change them."], "caution": "The crystal's structure or ground state is in some doubt; see the notes after the results.", "structure": {"cell": {"a": 3.837, "c": 22.207}, "sites": [["Sn", "1a", 0, 0, 0], ["As", "2d", "1/3", "2/3", 0.1644], ["As", "2d", "1/3", "2/3", 0.4222], ["Se", "1b", 0, 0, 0.5], ["Se", "2c", 0, 0, 0.2275], ["Se", "2d", "1/3", "2/3", 0.6422], ["Se", "2d", "1/3", "2/3", 0.9148]], "relaxed_in": "r²SCAN+rVV10", "starting_structure": "a calculated one from the Alexandria database"}, "values": {"gap_slope_with_pressure_meV_per_GPa": 33.8, "gap_slope_with_log_volume_eV": -1.22, "least_direct_gap_slope_with_log_volume_eV": 3.37, "hydrostatic_bulk_modulus_GPa": 36.2}, "ground_state": {"method": "r²SCAN+rVV10", "program": "dft", "energy_above_hull_meV_per_atom": 66, "band_gap_eV": 0.34, "band_gap_with_spin_orbit_eV": 0.31, "magnetic_order": "none"}, "notes_on_the_results": {"notes": ["With 1% less and more volume (steps of 0.01 in ln V), and the shape and atoms relaxed, the pressure changes by +0.38 and −0.34 GPa, which is a bulk modulus of 36.2 GPa. Each 1% of volume changes a by 0.14% and c by 0.71%.", "The r²SCAN+rVV10 gap changes by +12 meV when squeezed and by −13 meV when stretched, so dE/d ln V is −1.22 eV and dE/dP is 33.8 meV per GPa.", "The least direct gap changes by −35 meV when squeezed and by +32 meV when stretched, so its dE/d ln V is 3.37 eV and its dE/dP is −93.1 meV per GPa.", "The remaining notes are on the crystal's structure and ground state.", "In r²SCAN+rVV10, a gap as narrow as this crystal's is often half the real one, or less."]}, "run_times": {"this_property": ["r²SCAN+rVV10 relaxation in a fixed cell, 5 runs (12 atoms, 200 k-points): from 8 s (1 step) to 17 s (5 steps) on 16 vCPUs (AMD EPYC), summing to 66 s.", "r²SCAN+rVV10 single point with band energies, 3 runs (12 atoms, 144 k-points, bands at 28 k-points): 7 to 9 s each on 16 vCPUs (AMD EPYC), summing to 24 s.", "Together these used 24 vCPU-minutes."]}}